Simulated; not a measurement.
{"formula": "CaNpVO6", "space_group": "P2_1/c", "property": "magnetic ground state among collinear orders", "method": {"name": "r²SCAN+U (U = 1 eV on Np and 1 eV on V)", "program": "dft", "known_error": "Our tests don't give its error for the magnetic order of a compound of Np or Pu, and it can choose the wrong order, or give one to a crystal that really has none."}, "notes": ["The moments are spins alone, and a site's is that within a sphere whose radius is about 0.4 of its atom's shortest bond.", "A label such as O6 counts that element's sites, in the structure's order.", "The values with spin–orbit coupling rest on a further run, with no atom moved and the spins started along c. All the others leave it out. A small change in an actinide's spin doesn't show that the coupling matters little.", "The moments on neptunium are the spins alone, without the orbital moment, which opposes the spin and is usually as large or larger. The real moments on neptunium, and their order, may be quite different, or they may vanish.", "With spin–orbit coupling a gap in r²SCAN+U is usually too narrow, so it needn't be nearer the real one than the gap without."], "caution": "Some of these results are doubtful; see the notes after them.", "values": {"magnetic_order": "antiferromagnetic", "kind_of_order_is_decided_in_this_method": false, "net_moment_μB_per_formula_unit": 0.0, "site_moments_μB": {"Np": [1.63, -1.63], "O6": [0.09, -0.09], "O2": [0.09, -0.09]}, "with_spin_orbit": {"sizes_of_spin_moments_μB": {"Np": 1.51}}, "without_it_on_the_same_k_points": {"sizes_of_spin_moments_μB": {"Np": 1.63}}}, "structure": {"cell": {"a": 5.09, "b": 11.037, "c": 8.87, "beta": 95.89}, "sites": [["Ca", "4e", 0.236, 0.1927, 0.4907], ["Np", "4e", 0.2383, 0.5664, 0.3367], ["V", "4e", 0.2772, 0.665, 0.7169], ["O", "4e", 0.0482, 0.6112, 0.5746], ["O", "4e", 0.0488, 0.049, 0.312], ["O", "4e", 0.0953, 0.7239, 0.8493], ["O", "4e", 0.4078, 0.7012, 0.1605], ["O", "4e", 0.4576, 0.0823, 0.6987], ["O", "4e", 0.4594, 0.1142, 0.0356]], "relaxed_in": "r²SCAN+U (U = 1 eV on Np and 1 eV on V)", "starting_structure": "a calculated one from the Alexandria database"}, "ground_state": {"method": "r²SCAN+U", "program": "dft", "energy_above_hull_meV_per_atom": 32}, "notes_on_the_results": {"notes": ["By their coarse meshes of k-points, the list's energies can be several meV off.", "The crystal's relaxation began in space group P-31c with 18 atoms in the primitive cell, and didn't keep that symmetry.", "The magnetic order is undecided, since the states that were compared may fill their orbitals differently. The values are for the one that ends lowest. Spins are parallel out to 4.01 Å, and opposed in all of the Np–Np pairs at 4.23 Å and in all at 5.09 Å. The spins form (100) layers 2.4 to 2.6 Å apart, two up and two down.", "This is the lowest state found from 28 collinear starts. The list's distances and energies, per Np, are from rougher runs with fewer k-points, on one structure from earlier in the search, far from the final one. The order that ends lowest has 1/3 of Np–Np at 5.55 Å opposed. With the two compared states relaxed and with the full k-points, this state lies 900 meV per Np below parallel spins. The list leaves out further states, from +32 up.", "This order ends lower than any in the list, after a relaxation that strains the crystal by up to 14.6% and shifts atoms by up to 1.01 Å.", "A start with parallel spins that is relaxed from this order's structure ends 1.0 meV per Np above it. So the larger difference holds a change of structure, and isn't only a coupling of the spins.", "This order drops a symmetry axis through the V ions, whose partly filled d level can then take a filling of its orbitals that parallel spins may have missed. So its difference from parallel spins may not be a coupling of the spins, and the order is in doubt.", "The electrons with a U may settle in several states, and this is the lowest that a search found in this cell. The orbitals with a U have less symmetry than the starting structure, and the atoms were free to follow. An order of f orbitals can distort a crystal far more here than it really does.", "The ground state's band edges weren't searched for again with spin–orbit coupling, so its gap with that may be too wide."]}}